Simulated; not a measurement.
{"formula": "ErCo5P3", "space_group": "Pnma", "property": "Bader charges", "method": {"name": "r²SCAN, with Bader's analysis of the density", "program": "our DFT code", "known_error": "In our tests on ten compounds of lanthanides with 4f in the core, our DFT code's charge on the lanthanide was 0.03 to 0.08 e higher than VASP's, and no other element's differed by more."}, "notes": ["Sites are numbered by element in the order of the structure's list, and are given only where an element's atoms differ by 0.05 e or more.", "A Bader charge is not an oxidation state: in a salt it's usually smaller, and in an alloy it also counts how the atoms share the space.", "Our own script averages the atoms' charges, and gives any maximum of the density on a bond between two like atoms of a non-metal or metalloid to those atoms.", "Electrons between the atoms, as in an electride, count as an atom's unless the density has a maximum there.", "The remaining notes are on the crystal's structure and ground state.", "Er is calculated as trivalent, with its 4f electrons held in the core, so their moment and levels are left out. Its PAW file is pslibrary's, regenerated with an added f projector that was set by agreement with VASP.", "r²SCAN can give a metal moments that are too large, or that the real one lacks, and can choose the wrong order."], "caution": "The crystal's structure or ground state is in some doubt; see the notes after the results.", "values": {"mean_charges_e": {"Er": 1.65, "Co": 0.1, "P": -0.71}, "charges_of_unlike_sites_e": {"Co1": 0.06, "Co2": 0.01, "Co3": 0.02, "Co4": 0.0, "Co5": 0.39, "P1": -0.64, "P2": -0.73, "P3": -0.76}, "mean_basin_volumes_Å3": {"Er": 13.2, "Co": 10.4, "P": 13.9}}, "structure": {"cell": {"a": 11.619, "b": 3.635, "c": 10.151}, "sites": [["Er", "4c", 0.202, 0.25, 0.0816], ["Co", "4c", 0.1757, 0.25, 0.7791], ["Co", "4c", 0.198, 0.25, 0.3829], ["Co", "4c", 0.4324, 0.25, 0.967], ["Co", "4c", 0.4872, 0.25, 0.5931], ["Co", "4c", 0.4921, 0.25, 0.2133], ["P", "4c", 0.1134, 0.25, 0.5808], ["P", "4c", 0.3673, 0.25, 0.7702], ["P", "4c", 0.3915, 0.25, 0.398]], "relaxed_in": "r²SCAN", "starting_structure": "a calculated one from the Materials Project"}, "ground_state": {"method": "r²SCAN", "program": "our DFT code", "energy_above_hull_meV_per_atom": 0, "magnetic_order_without_4f_moments": "antiferromagnetic", "kind_of_order_is_decided_in_this_method": false}, "notes_on_the_results": {"notes": ["The remaining notes are on the crystal's structure and ground state.", "The magnetic order is undecided, since the lowest states are too close to rank with confidence."]}, "run_times": {"this_property": ["Our DFT code, r²SCAN single point with Bader charges (36 atoms, 240 k-points, spin-polarised): 9.7 min on 16 vCPUs (Intel Xeon)."]}}